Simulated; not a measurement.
{"series": "CH3NCH2*, on the clean faces of conductors", "what_changes": "the face", "about": "These values are gathered from the members' own records, and the series may have further members that aren't given here. A pair of members is compared in the methods that have both. The methods disagree on it if two put it in opposite orders, each by more than any stated margin, and it's otherwise too close to tell if one is within that margin. Signs are counted likewise. A percentage is null where the mean size is within the margin. Agreement between methods doesn't show that they're right.", "quantities": [{"quantity": "the energy of CH3NCH2(g) → CH3NCH2*, in eV", "methods_and_checks": ["Plane-wave PAW DFT. rev-vdW-DF2 made the structures and vibrations, from starts that learned potentials proposed, and r²SCAN+rVV10, optB88-vdW and RPBE are single points on those structures. optB88-vdW is close kin to rev-vdW-DF2, so their agreement shows little, and RPBE has no dispersion, so it binds large fragments too weakly. A star marks what is adsorbed. Each fragment is alone in its cell on a clean face, where a film that grows is crowded and rough. Energies are electronic, with no zero-point energy unless they say so. Against 9 binding energies of H, O and small molecules on Ru, Rh and Ir, derived from measurements, the mean absolute error was 0.33 eV (29% of the mean size) in rev-vdW-DF2, 0.49 (43%) in r²SCAN+rVV10, 0.33 (29%) in optB88-vdW and 0.29 (25%) in RPBE. In rev-vdW-DF2, all of them were too strong. RPBE's error is mostly that of NH₃ and two alkanes, which it binds too weakly or not at all. In rev-vdW-DF2, 7 differences between them of over 0.2 eV (0.61 on average) were 25% off, and 100% had the right sign. So rev-vdW-DF2 missed our pass mark (0.2 eV and 25%, with differences under 50% off and 85% right in sign). Trends between faces are barely tested. No measured case had a halogen, a precursor or a large ligand, or was on Mo or a compound."], "members": [{"member": "Al₃Sc(111)", "rev-vdW-DF2": -2.03, "r²SCAN+rVV10": -2.21, "optB88-vdW": -2.06, "RPBE": -1.06}, {"member": "Al₃Ta(110)", "rev-vdW-DF2": -1.58, "r²SCAN+rVV10": -1.65, "optB88-vdW": -1.6, "RPBE": -0.66}, {"member": "Al₃Ti(110)", "rev-vdW-DF2": -1.36, "r²SCAN+rVV10": -1.42, "optB88-vdW": -1.43, "RPBE": -0.39}, {"member": "C49-TiSi₂(021)", "rev-vdW-DF2": -1.69, "r²SCAN+rVV10": -1.88, "optB88-vdW": -1.67, "RPBE": -0.7}, {"member": "C54-TiSi₂(111)", "rev-vdW-DF2": -1.76, "r²SCAN+rVV10": -1.92, "optB88-vdW": -1.73, "RPBE": -0.77}, {"member": "C54-TiSi₂(131)", "rev-vdW-DF2": -2.22, "r²SCAN+rVV10": -2.39, "optB88-vdW": -2.22, "RPBE": -1.25}, {"member": "Co(0001)", "rev-vdW-DF2": -1.5, "r²SCAN+rVV10": -1.68, "optB88-vdW": -1.4, "RPBE": -0.33}, {"member": "CoAl(110)", "rev-vdW-DF2": -2.0, "r²SCAN+rVV10": -2.35, "optB88-vdW": -1.88, "RPBE": -0.94}, {"member": "CoSi(100)", "rev-vdW-DF2": -1.88, "r²SCAN+rVV10": -2.12, "optB88-vdW": -1.84, "RPBE": -0.9}, {"member": "CoSi₂(110)", "rev-vdW-DF2": -1.89, "r²SCAN+rVV10": -2.09, "optB88-vdW": -1.98, "RPBE": -1.13}, {"member": "CoSi₂(111)", "rev-vdW-DF2": -1.5, "r²SCAN+rVV10": -1.77, "optB88-vdW": -1.47, "RPBE": -0.54}, {"member": "CsCl-type RuSi(110)", "rev-vdW-DF2": -1.27, "r²SCAN+rVV10": -1.37, "optB88-vdW": -1.24, "RPBE": -0.24}, {"member": "Cu(111)", "rev-vdW-DF2": -0.78, "r²SCAN+rVV10": -0.98, "optB88-vdW": -0.83, "RPBE": -0.04}, {"member": "D0₂₃-ZrAl₃(110)", "rev-vdW-DF2": -1.59, "r²SCAN+rVV10": -1.68, "optB88-vdW": -1.64, "RPBE": -0.67}, {"member": "HfN(100)", "rev-vdW-DF2": -1.97, "r²SCAN+rVV10": -2.43, "optB88-vdW": -2.15, "RPBE": -1.34}, {"member": "HfSi(210)", "rev-vdW-DF2": -1.7, "r²SCAN+rVV10": -1.79, "optB88-vdW": -1.64, "RPBE": -0.64}, {"member": "Ir(111)", "rev-vdW-DF2": -1.98, "r²SCAN+rVV10": -2.27, "optB88-vdW": -1.9, "RPBE": -0.85}, {"member": "IrAl(110)", "rev-vdW-DF2": -1.66, "r²SCAN+rVV10": -1.86, "optB88-vdW": -1.61, "RPBE": -0.65}, {"member": "IrSi(011)", "rev-vdW-DF2": -1.71, "r²SCAN+rVV10": -2.0, "optB88-vdW": -1.64, "RPBE": -0.85}, {"member": "MnP-type RhSi(011)", "rev-vdW-DF2": -1.48, "r²SCAN+rVV10": -1.65, "optB88-vdW": -1.5, "RPBE": -0.75}, {"member": "Mo(110)", "rev-vdW-DF2": -2.67, "r²SCAN+rVV10": -2.92, "optB88-vdW": -2.59, "RPBE": -1.6}, {"member": "Mo(111)", "rev-vdW-DF2": -2.32, "r²SCAN+rVV10": -2.57, "optB88-vdW": -2.28, "RPBE": -1.31}, {"member": "Mo(321)", "rev-vdW-DF2": -2.66, "r²SCAN+rVV10": -2.94, "optB88-vdW": -2.58, "RPBE": -1.71}, {"member": "Mo₃Si(110)", "rev-vdW-DF2": -1.68, "r²SCAN+rVV10": -1.74, "optB88-vdW": -1.66, "RPBE": -0.68}, {"member": "Mo₅Si₃(110)", "rev-vdW-DF2": -2.3, "r²SCAN+rVV10": -2.45, "optB88-vdW": -2.28, "RPBE": -1.19}, {"member": "NbSi₂(10-12)", "rev-vdW-DF2": -1.84, "r²SCAN+rVV10": -1.97, "optB88-vdW": -1.84, "RPBE": -0.87}, {"member": "Ni(111)", "rev-vdW-DF2": -1.33, "r²SCAN+rVV10": -1.51, "optB88-vdW": -1.32, "RPBE": -0.26}, {"member": "NiAl(100)", "rev-vdW-DF2": -2.7, "r²SCAN+rVV10": -2.91, "optB88-vdW": -2.77, "RPBE": -1.84}, {"member": "NiAl(110)", "rev-vdW-DF2": -1.15, "r²SCAN+rVV10": -1.3, "optB88-vdW": -1.18, "RPBE": -0.16}, {"member": "NiSi(010)", "rev-vdW-DF2": -2.44, "r²SCAN+rVV10": -2.83, "optB88-vdW": -2.42, "RPBE": -1.5}, {"member": "NiSi(111)", "rev-vdW-DF2": -2.44, "r²SCAN+rVV10": -2.75, "optB88-vdW": -2.41, "RPBE": -1.48}, {"member": "NiSi₂(111)", "rev-vdW-DF2": -1.36, "r²SCAN+rVV10": -1.5, "optB88-vdW": -1.41, "RPBE": -0.59}, {"member": "Ni₂Al₃(10-11)", "rev-vdW-DF2": -2.53, "r²SCAN+rVV10": -2.68, "optB88-vdW": -2.59, "RPBE": -1.76}, {"member": "Pt(111)", "rev-vdW-DF2": -1.63, "r²SCAN+rVV10": -1.99, "optB88-vdW": -1.55, "RPBE": -0.46}, {"member": "PtSi(011)", "rev-vdW-DF2": -1.97, "r²SCAN+rVV10": -2.29, "optB88-vdW": -1.97, "RPBE": -1.31}, {"member": "Rh(111)", "rev-vdW-DF2": -1.77, "r²SCAN+rVV10": -2.03, "optB88-vdW": -1.73, "RPBE": -0.65}, {"member": "RhAl(110)", "rev-vdW-DF2": -1.34, "r²SCAN+rVV10": -1.48, "optB88-vdW": -1.32, "RPBE": -0.33}, {"member": "RuAl(100)", "rev-vdW-DF2": -1.63, "r²SCAN+rVV10": -1.56, "optB88-vdW": -1.72, "RPBE": -0.91}, {"member": "RuAl(110)", "rev-vdW-DF2": -1.91, "r²SCAN+rVV10": -2.15, "optB88-vdW": -1.8, "RPBE": -0.85}, {"member": "ScSi(010)", "rev-vdW-DF2": -1.74, "r²SCAN+rVV10": -1.85, "optB88-vdW": -1.81, "RPBE": -1.07}, {"member": "TaSi₂(10-12)", "rev-vdW-DF2": -1.94, "r²SCAN+rVV10": -2.09, "optB88-vdW": -1.94, "RPBE": -0.95}, {"member": "TiN(100)", "rev-vdW-DF2": -1.04, "r²SCAN+rVV10": -1.16, "optB88-vdW": -1.13, "RPBE": -0.27}, {"member": "TiSi(210)", "rev-vdW-DF2": -1.72, "r²SCAN+rVV10": -1.78, "optB88-vdW": -1.66, "RPBE": -0.65}, {"member": "Ti₅Si₃(0001)", "note": "It has no spin in r²SCAN+rVV10, which would make the slab a stronger magnet. Its energy includes rev-vdW-DF2's change with spin less the clean slab's, of -0.02 eV. It had the program's warning on its electronic state: unconfirmed state.", "rev-vdW-DF2": -2.88, "r²SCAN+rVV10": -3.06, "optB88-vdW": -2.79, "RPBE": -1.59}, {"member": "W(110)", "rev-vdW-DF2": -2.82, "r²SCAN+rVV10": -3.19, "optB88-vdW": -2.71, "RPBE": -1.78}, {"member": "ZrSi₂(021)", "rev-vdW-DF2": -1.79, "r²SCAN+rVV10": -1.98, "optB88-vdW": -1.78, "RPBE": -0.82}, {"member": "hexagonal MoSi₂(10-11)", "rev-vdW-DF2": -1.97, "r²SCAN+rVV10": -2.22, "optB88-vdW": -1.99, "RPBE": -0.94}, {"member": "tetragonal MoSi₂(110)", "rev-vdW-DF2": -2.15, "r²SCAN+rVV10": -2.36, "optB88-vdW": -2.09, "RPBE": -1.02}, {"member": "tetragonal MoSi₂(112)", "rev-vdW-DF2": -1.63, "r²SCAN+rVV10": -1.82, "optB88-vdW": -1.66, "RPBE": -0.84}, {"member": "tetragonal WSi₂(112)", "note": "It moves an atom of the slab by 1.35 Å, so it doesn't simply lie on the face as that was cut.", "rev-vdW-DF2": -1.72, "r²SCAN+rVV10": -1.87, "optB88-vdW": -1.79, "RPBE": -0.93}, {"member": "β-Mo₂N(001)", "rev-vdW-DF2": -2.5, "r²SCAN+rVV10": -2.68, "optB88-vdW": -2.44, "RPBE": -1.28}, {"member": "γ-TiAl(110)", "rev-vdW-DF2": -1.55, "r²SCAN+rVV10": -1.66, "optB88-vdW": -1.52, "RPBE": -0.44}, {"member": "δ-Ni₂Si(100)", "rev-vdW-DF2": -1.5, "r²SCAN+rVV10": -1.66, "optB88-vdW": -1.52, "RPBE": -0.82}, {"member": "ε-TaN(10-11)", "rev-vdW-DF2": -3.26, "r²SCAN+rVV10": -3.58, "optB88-vdW": -3.27, "RPBE": -2.18}, {"member": "θ-CuAl₂(001)", "rev-vdW-DF2": -2.39, "r²SCAN+rVV10": -2.67, "optB88-vdW": -2.46, "RPBE": -1.57}, {"member": "θ-CuAl₂(101)", "rev-vdW-DF2": -1.58, "r²SCAN+rVV10": -1.78, "optB88-vdW": -1.64, "RPBE": -0.69}], "agreement": {"margin": 0.05, "all methods but RPBE": {"on_each_member's_sign": {"agree": 56, "disagree": 0}, "on_each_pair's_order": {"agree": 1322, "disagree": 56, "too_close_to_tell": 162}}, "all methods": {"on_each_member's_sign": {"agree": 55, "disagree": 0, "too_close_to_tell": 1}, "on_each_pair's_order": {"agree": 1229, "disagree": 128, "too_close_to_tell": 183}}, "r²SCAN+rVV10 against rev-vdW-DF2": {"on_each_member's_sign": {"agree": 56, "disagree": 0}, "on_each_pair's_order": {"agree": 1370, "disagree": 23, "too_close_to_tell": 147}, "mean_difference": -0.198, "mean_absolute_difference_as_percent_of_the_mean_size": 10.7, "mean_absolute_difference_in_changes_between_members_as_percent_of_their_mean_size": 19.4}, "optB88-vdW against rev-vdW-DF2": {"on_each_member's_sign": {"agree": 56, "disagree": 0}, "on_each_pair's_order": {"agree": 1374, "disagree": 9, "too_close_to_tell": 157}, "mean_difference": 0.00625, "mean_absolute_difference_as_percent_of_the_mean_size": 2.7, "mean_absolute_difference_in_changes_between_members_as_percent_of_their_mean_size": 12.9}, "RPBE against rev-vdW-DF2": {"on_each_member's_sign": {"agree": 55, "disagree": 0, "too_close_to_tell": 1}, "on_each_pair's_order": {"agree": 1275, "disagree": 76, "too_close_to_tell": 189}, "mean_difference": 0.954, "mean_absolute_difference_as_percent_of_the_mean_size": 50.7, "mean_absolute_difference_in_changes_between_members_as_percent_of_their_mean_size": 31.3}}}]}